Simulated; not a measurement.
{"formula": "Ti6N", "space_group": "P-31m", "property": "orbital make-up of the electronic states", "method": {"name": "r²SCAN, with Löwdin's projections of the states", "program": "our DFT code", "known_error": "In our tests on 61 crystals, our DFT code and VASP agreed within 0.05 eV on a centre and 1 point on a share nine times in ten, but another choice of orbitals often changes a share by 10 to 60% of itself, and typically moves a centre by 0.1 eV, or by 0.3 for an early metal's d and 0.7 for a metal's p."}, "notes": ["Our DFT code projects the states on free atoms' orbitals, made orthogonal by Löwdin's method, and our own script averages over energy, so counts and shares are approximate.", "A shell's centre is the mean energy of the middle 80% of its filled states, over all its element's atoms, and its marks are the means around their 10% and 90% points. Its count includes its share of the bonds, so a formally empty shell has one too.", "What a shell has below the lowest energy that is counted, as in the 2s bands of N, O and F, is left out, so its count can be short.", "Energies are from the Fermi level, and states are counted down to −12 eV. A shell may have gaps between its marks, so its centre is a mean and needn't be a level. Weight in a distant band can pull a mark far out, and the centre too.", "Densities of states are of both spins, and are converged to about 5%, except beside narrow peaks and in dips. Those at the Fermi level are averaged over about 0.1 eV, so beside a steep edge they take in its tail.", "The rest of the states lies in shells that aren't named, such as most elements' outer s, or in no orbital, as between the atoms. Most metals' empty p shells aren't projected on, so their neighbours' counts and shares take in part of that weight."], "values": {"filled_shells": {"Ti 3d": {"electrons_per_atom": 2.8, "centre_eV": -1.3, "lower_mark_eV": -3.7, "upper_mark_eV": -0.4}, "N 2p": {"electrons_per_atom": 4.2, "centre_eV": -5.23, "lower_mark_eV": -5.8, "upper_mark_eV": -2.8}}, "states_at_the_fermi_level_per_eV_per_atom": 0.75, "mean_states_per_eV_per_atom_in_ranges_from_the_fermi_level": {"−1.5 to 0 eV": 1.19, "−0.3 to 0 eV": 0.62, "0 to 0.3 eV": 0.77, "0 to 1.5 eV": 1.23}, "shares_at_the_fermi_level_percent": {"Ti 3d": 92, "N 2p": 1, "the rest": 7}, "states_at_the_fermi_level_per_eV_per_atom_of_its_element": {"Ti 3d": 0.81, "N 2p": 0.047}}, "structure": {"cell": {"a": 5.114, "c": 4.752}, "sites": [["Ti", "6k", 0.3269, 0, 0.2587], ["N", "1a", 0, 0, 0]], "relaxed_in": "r²SCAN", "starting_structure": "a calculated one, made by putting other elements into a structure from the Materials Project or the Crystallography Open Database and relaxing it with the learned potential PET-OMat"}, "ground_state": {"method": "r²SCAN", "program": "our DFT code", "energy_above_hull_meV_per_atom": 22, "magnetic_order": "none"}, "notes_on_the_results": {"notes": ["Within 1.5 eV of the Fermi level the density of states, per eV and atom and averaged over about 0.1 eV, is highest (2.05) at +1.15 eV. It stays above half of that from +0.38 to +1.38 eV. Within 1.5 eV of the Fermi level it is lowest (0.57) at −0.20 eV."]}, "run_times": {"this_property": ["Our DFT code, r²SCAN single point with density of states (7 atoms, 8×8×8 k-mesh, 3,150-point k-mesh for the density of states): 10 s on 16 vCPUs (AMD EPYC)."]}}